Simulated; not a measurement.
{"formula": "Ce2AlVO6", "space_group": "P2_1/c", "property": "orbital make-up of the electronic states", "method": {"name": "r²SCAN+U (U = 1 eV on Ce and 1 eV on V), with Löwdin's projections of the states", "program": "dft", "known_error": "We haven't tested it with a U on an f shell, and without a U another choice of orbitals often changes a share by 10 to 60% of itself, and typically moves a centre by 0.1 eV, or by 0.3 for an early metal's d and 0.7 for a metal's p."}, "notes": ["The DFT code projects the states on free atoms' orbitals, made orthogonal by Löwdin's method, and our own script averages over energy, so counts and shares are approximate.", "A shell's centre is the mean energy of the middle 80% of its filled states, over all its element's atoms, and its marks are the means around their 10% and 90% points. Its count includes its share of the bonds, so a formally empty shell has one too.", "What a shell has below the lowest energy that is counted, as in the 2s bands of N, O and F, is left out, so its count can be short.", "Energies are from the valence-band top, and states are counted down to −12 eV. A shell may have gaps between its marks, so its centre is a mean and needn't be a level. Weight in a distant band can pull a mark far out, and the centre too.", "The U lowers the filled states of the shell that it acts on and raises the empty ones, so these figures depend on its size.", "The shares of the highest filled and the lowest empty state are means over any states that are degenerate with them. Those within 0.3 eV can differ, since a flatter band nearby can outweigh that state.", "The rest of the states lies in shells that aren't named, such as most elements' outer s, or in no orbital, as between the atoms. Most metals' empty p shells aren't projected on, so their neighbours' counts and shares take in part of that weight.", "The d shell of Ce is wide enough to take in part of the neighbours' states, so its weight in the filled states can be too high.", "These states are calculated without spin–orbit coupling, which would split Ce 4f.", "The remaining notes are on the crystal's structure and ground state.", "In our tests on oxides, the gap in r²SCAN with a U missed measured ones by 0.5 eV on average, and was about as often too wide as too narrow.", "r²SCAN+U can choose the wrong magnetic order, or give one to a crystal that really has none."], "caution": "The crystal's structure or ground state is in some doubt; see the notes after the results.", "structure": {"cell": {"a": 5.449, "b": 5.483, "c": 9.367, "beta": 125.27}, "sites": [["Ce", "4e", 0.2451, 0.0235, 0.7508], ["Al", "2a", 0, 0, 0], ["V", "2d", 0.5, 0, 0.5], ["O", "4e", 0.1835, 0.2249, 0.4663], ["O", "4e", 0.2301, 0.7111, 0.4628], ["O", "4e", 0.3106, 0.0089, 0.2448]], "relaxed_in": "r²SCAN+U (U = 1 eV on Ce and 1 eV on V)", "starting_structure": "a calculated one from the Alexandria database"}, "values": {"filled_shells": {"Ce 5d": {"electrons_per_atom": 1.2, "centre_eV": -5.08, "lower_mark_eV": -6.7, "upper_mark_eV": -3.3}, "Ce 4f": {"electrons_per_atom": 1.2, "centre_eV": -0.46, "lower_mark_eV": -3.8, "upper_mark_eV": -0.1}, "Al 3p": {"electrons_per_atom": 0.6, "centre_eV": -6.21, "lower_mark_eV": -7.0, "upper_mark_eV": -4.4}, "V 3d": {"electrons_per_atom": 3.1, "centre_eV": -3.02, "lower_mark_eV": -6.3, "upper_mark_eV": -0.6}, "O 2p": {"electrons_per_atom": 5.0, "centre_eV": -4.63, "lower_mark_eV": -6.7, "upper_mark_eV": -3.1}}, "shares_within_0.3_eV_of_the_valence_band_top_percent": {"Ce 4f": 96, "O 2p": 2, "V 3d": 1}, "shares_within_0.3_eV_of_the_conduction_band_bottom_percent": {"V 3d": 74, "O 2p": 12, "Ce 4f": 9, "Ce 5d": 3, "the rest": 1}, "shares_of_the_highest_filled_state_percent": {"Ce 4f": 96, "O 2p": 3}, "shares_of_the_lowest_empty_state_percent": {"V 3d": 76, "Ce 4f": 10, "O 2p": 9, "Ce 5d": 3, "Al 3p": 1, "the rest": 2}, "other_spins_edge_below_the_valence_band_top_eV": 2.66, "other_spins_edge_above_the_conduction_band_bottom_eV": 1.11, "top_and_bottom_have_opposite_spins": false}, "ground_state": {"method": "r²SCAN+U", "program": "dft", "energy_above_hull_meV_per_atom": 11, "magnetic_order": "ferromagnetic", "kind_of_order_is_decided_in_this_method": false}, "notes_on_the_results": {"notes": ["The remaining notes are on the crystal's structure and ground state.", "The magnetic order is undecided, since the lowest states are too close to rank with confidence.", "The gap depends on the order: in r²SCAN+U and on the same k-points, another state, with opposed spins and no net moment, has a gap that is 0.17 eV wider.", "The electrons with a U may settle in several states, and this is the lowest that a search found in this cell."]}, "run_times": {"this_property": ["r²SCAN+U single point with density of states (20 atoms, 144 k-points, 800-point k-mesh for the density of states, spin-polarised): 3.2 min on 16 vCPUs (Intel Xeon)."]}}